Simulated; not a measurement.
{"material": "A free film of rock salt (Fm-3m) GaN with (110) faces, 10 layers of cations thick, at its crystal's own lattice, bare", "series": ["A free film of a compound in the phase rock salt (Fm-3m) with (110) faces, 10 layers of cations thick, at its crystal's own lattice, bare. What changes is the compound.", "A free film of GaN, about 1.5 nm thick, at its crystal's own lattice, bare. What changes is the phase and its face.", "A free film of rock salt (Fm-3m) GaN with (110) faces, at its crystal's own lattice, bare. What changes is the thickness."], "method": "Plane-wave PAW DFT in VASP 6.6.1, with static nuclei and a 600 eV cutoff, on a neutral periodic film of Ga10N10 with 14 Å of vacuum and a dipole correction. It was cut from the crystal's r²SCAN+rVV10 structure (indexed on a cell of 4.218, 4.218 and 4.218 Å at 90.0°, 90.0° and 90.0°), with a face of 2.982 × 4.218 Å at 90.0°. Energies are on a 5×3 k-mesh that is shifted off Γ. Levels are on a 6×4 one with Γ, which can miss a band's edge, and so are HSE06's energies, as differences from r²SCAN+rVV10's. One-shot HSE06 is HSE06's energy and levels on r²SCAN+rVV10's orbitals, without self-consistency. There is no vibrational energy, substrate or electrode. The learned potential PET-MAD, with an electrostatic term of ours, relaxed 156 arrangements of a face on 1 cut between the layers of cations, with the inside held, and then 35 whole films. It also relaxed 6 starts made from the forms that like films take at another thickness or strain, in a smaller cell or in a like compound. With steps from PET-MAD, r²SCAN+rVV10 relaxed 3 structures, and this is the lowest that keeps the phase. The others ended -0.79 and -1.85 eV from it. No larger cell was searched, and no other phase unless this film or a like one fell into it. Every atom was free, with no symmetry. The other functionals' values are single points on that structure and on its crystal's. By our own marks, a film keeps its phase if at most a twentieth of its middle layers' bonds break, as few are new, and as vectors they lie within 0.35 Å of the crystal's on average. A bond that moves by over 1.2 Å counts as broken.", "known_errors": ["r²SCAN+rVV10's bare surface energies, as means over Wulff shapes, against 17 measured on oxides, nearly all by calorimetry on powders: 28% off on average (our mark is 25%), and 7 are too large in size; the changes between them are 79% off (mark 50%), and 37 of 49 go the right way. This missed our marks. The measurements disagree too: monoclinic ZrO2 has 3.45 J/m² by its heat of solution (Radha et al., 2009), and 1.93 by that of adsorbing water (Drazin and Castro, 2015).", "r²SCAN+rVV10's shifts of the outer atoms, against 18 from diffraction on TiO2, Al2O3, MgO and ZnO: 64% off on average (our mark is 40%), and 12 are too large in size; 16 of 18 have the right sign. This missed our marks.", "The crystals' ionisation energies in HSE06, one-shot or self-consistent, against 9 from photoemission on oxides and GaN: 7% off on average (our mark is 10%), and 3 are too large in size; the changes between them are 71% off (mark 50%), and 24 of 27 go the right way. This missed our marks.", "A search with twice the effort, from another seed, found a lower form, by over 0.02 J/m², in 0 of 40 bare films that keep their phase. The largest gain was 0.00 J/m², or 0% of their mean surface energy.", "The records give the forms so found, but a film with no such start may have missed as much.", "In PBEsol, Quantum ESPRESSO's energies for each area differ from VASP's by 1.1% on average, in 82 of our bare films.", "On average over the 22 of our bare GaN films that had both, one-shot HSE06 differs from self-consistent HSE06 by 0.2% in the energy for each area, +0.15 eV (+2.4%) in the ionisation energy and -0.00 eV (-0.1%) in the gap."], "doubts": ["Some of these results are doubtful; see the notes after them."], "thickness_at_the_crystal's_density_nm": 1.49, "r²SCAN+rVV10_phase": "Of the 36 bonds that its middle has as cut, it has broken 0, and it has made 0 new. As vectors they lie 0.04 Å from the crystal's. The coordination there is 6.0. So it keeps its phase. It is only metastable, as another film that was found lies 1.85 eV a cell (185 meV per cation) lower in r²SCAN+rVV10, at the same lattice. Of the 36 bonds that that one's middle has as cut, it has broken 19, and it has made 2 new. As vectors they lie 0.96 Å from the crystal's. The coordination there is 4.3. So it has left its phase, as it was cut. Of the compound's crystals that we calculated, each turned and strained to fit, the nearest to its middle is layered hexagonal (P6₃/mmc), with the atoms a root-mean-square 0.59 Å off, and the next is rock salt (Fm-3m), at 0.75 Å. That is no close fit.", "energies": {"about": "The film's energy over that of its crystal, for the area of its two faces, so it's their mean.", "surface_energy_J_per_m2": {"r²SCAN+rVV10": 2.362, "r²SCAN": 2.048, "PBEsol": 1.921, "LDA": 2.103, "one-shot HSE06": 2.073, "spread_as_percent_of_the_main_value": 19}, "the_compound's_usual_phase": "wurtzite (P6₃mc)", "the_film's_energy_over_that_phase's_crystal_meV_per_cation": {"r²SCAN+rVV10": 1238.7, "r²SCAN": 1251.0, "PBEsol": 1174.8, "LDA": 1202.7, "one-shot HSE06": 1297.2}, "its_own_crystal's_part_of_that_meV_per_cation": {"r²SCAN+rVV10": 867.8, "r²SCAN": 929.5, "PBEsol": 873.2, "LDA": 872.5, "one-shot HSE06": 971.7}}, "r²SCAN+rVV10_stress": {"about": "The film's stress beyond its crystal's, as the mean of its two faces. It's positive where a face would shrink, and x is along the cell's first axis.", "surface_stress_N_per_m": {"xx": -5.33, "yy": 7.59, "xy": 0.02}}, "levels_eV": {"the_top's_vacuum_over_the_bottom's": {"r²SCAN+rVV10": 0.0, "r²SCAN": 0.0, "PBEsol": 0.0, "LDA": 0.0}, "about_the_edges": "Against the vacuum beside each face. The film's own edges are its last filled and first empty levels, wherever in the film they lie. The crystal's edges are those of the bulk, placed by the mean potential at the middle layers' cations, so they leave out surface states and confinement.", "the_film's_own_edges": {"r²SCAN+rVV10": {"top": {"ionisation_energy": 4.94, "electron_affinity": 4.57}, "bottom": {"ionisation_energy": 4.95, "electron_affinity": 4.57}, "gap": 0.37}, "one-shot HSE06": {"top": {"ionisation_energy": 5.5, "electron_affinity": 4.34}, "bottom": {"ionisation_energy": 5.51, "electron_affinity": 4.35}, "gap": 1.16}}, "the_crystal's_edges": {"r²SCAN+rVV10": {"top": {"ionisation_energy": 5.28, "electron_affinity": 4.16}, "bottom": {"ionisation_energy": 5.28, "electron_affinity": 4.16}, "gap": 1.12}, "one-shot HSE06": {"top": {"ionisation_energy": 5.75, "electron_affinity": 3.94}, "bottom": {"ionisation_energy": 5.76, "electron_affinity": 3.95}, "gap": 1.81}}, "a_triplet's_energy_over_this_state_in_r²SCAN+rVV10": "about 1.5. "}, "r²SCAN+rVV10_structure": {"about": "Coordinations are Hoppe's effective ones, with their weighted bond lengths. An anion's charge is Bader's, with its hydrogens'. A face's anions are those down to 1.2 Å under its outer layer of cations.", "space_group_within_0.05_A": "Pmmn", "its_cut_leaves_two_like_faces": true, "the_crystal": {"coordination": 6.0, "bond_A": 2.109, "bader_charge_e": 1.74, "anions": ["1 N on 6 cations at 2.11 Å, -1.74 e"]}, "layers_of_cations_from_the_top": {"coordination": [3.9, 5.6, 5.9, 6.0, 6.0, 6.0, 6.0, 5.9, 5.6, 3.9], "bond_A": [2.055, 2.069, 2.112, 2.103, 2.108, 2.108, 2.103, 2.112, 2.07, 2.055], "bader_charge_e": [1.43, 1.71, 1.73, 1.73, 1.73, 1.73, 1.73, 1.73, 1.71, 1.43]}, "spacings_between_them_A": [1.294, 1.64, 1.424, 1.535, 1.455, 1.535, 1.423, 1.64, 1.294], "their_changes_from_the_crystal's_percent": [-13.3, 10.0, -4.5, 3.0, -2.4, 3.0, -4.5, 10.0, -13.2], "each_face's_anions_and_any_foreign_ones_inside": {"top": ["1 N on 4 cations at 2.04 Å, -1.46 e"], "bottom": ["1 N on 4 cations at 2.04 Å, -1.46 e"]}, "cell_A": [[2.982, 0.0, 0.0], [0.0, 4.218, 0.0], [0.0, 0.0, 27.2]], "fractional_positions": {"N": "0.0010 0.4988 0.7435; 0.5006 0.9988 0.6935; 0.9993 0.4988 0.6361; 0.4998 0.9988 0.5827; 0.0002 0.4989 0.5270; 0.5004 0.9989 0.4730; 0.9999 0.4989 0.4173; 0.4996 0.9989 0.3639; 0.0005 0.4989 0.3065; 0.5007 0.9989 0.2565", "Ga": "0.0007 0.9988 0.7434; 0.5008 0.4988 0.6958; 0.0002 0.9988 0.6355; 0.5003 0.4989 0.5832; 0.0006 0.9990 0.5268; 0.5005 0.4992 0.4732; 0.9999 0.9992 0.4168; 0.4997 0.4992 0.3645; 0.0005 0.9990 0.3042; 0.5004 0.4989 0.2566"}}, "notes_on_the_results": {"doubts": ["Any faces with which it leaves its phase are passed over, so its faces needn't be those that it has at other thicknesses.", "No barrier towards the lower film was calculated, so this one may only rest on a shoulder on the way there."]}, "run_times": ["a crystal's r²SCAN+rVV10 relaxation in VASP, with steps from PET-MAD, 4 runs (2 to 4 atoms): 209 to 715 s each on 8 vCPUs (AMD EPYC).", "a search of the faces with the learned potential PET-MAD, 2 runs (20 atoms): 68 to 72 s each on 16 vCPUs (Intel Xeon).", "a film's r²SCAN+rVV10 relaxation in VASP, with steps from PET-MAD, 4 runs (20 atoms): 251 to 1,578 s each on 16 vCPUs (AMD EPYC, Intel Xeon).", "relaxations with the learned potential PET-MAD (20 atoms): 53 s on 8 vCPUs (AMD EPYC).", "a film's single points in VASP, in r²SCAN+rVV10, r²SCAN, PBEsol and the LDA, with Bader's charges by critic2 (20 atoms): 526 s on 16 vCPUs (AMD EPYC).", "a film's r²SCAN+rVV10 single point in VASP, as a triplet (20 atoms): 984 s on 16 vCPUs (AMD EPYC).", "a film's one-shot HSE06 single point in VASP, after one in r²SCAN+rVV10 (20 atoms): 945 s on 16 vCPUs (AMD EPYC).", "a crystal's single points in VASP, in r²SCAN+rVV10, r²SCAN, PBEsol and the LDA, with Bader's charges by critic2, 3 runs (2 to 4 atoms): 116 to 286 s each on 8 vCPUs (AMD EPYC).", "a crystal's one-shot HSE06 single point in VASP, after one in r²SCAN+rVV10, 3 runs (2 to 4 atoms): 186 to 320 s each on 8 vCPUs (AMD EPYC, Intel Xeon).", "a crystal's r²SCAN+rVV10 relaxation in VASP, with steps from PET-MAD (8 atoms): 533 s on 16 vCPUs (AMD EPYC)."]}